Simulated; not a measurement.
{"formula": "Cs2WI2Cl4", "space_group": "I4/mmm", "property": "electric field gradients and quadrupole couplings", "method": {"name": "r²SCAN+U+rVV10 (U = 3 eV on W)", "program": "dft", "known_error": "In our tests on 74 crystals, none a known magnet or with a U, 83 quadrupole couplings lay typically 10% from the measured ones, but small ones can be far off, and in four salts with nearly degenerate d orbitals Fe's Mössbauer splittings were mostly 1.6 to 3 times too large."}, "notes": ["The gradients are for atoms at rest. Vzz is the tensor's principal value of largest size. A coupling is the size of eQVzz/h, for the isotope's tabulated quadrupole moment Q (Stone, IAEA, INDC(NDS)-0833, 2021).", "Spin–orbit coupling is left out, which can move the gradients at and beside W and I. In our tests it moved some heavy elements' by next to nothing, and Bi's in Bi₂Se₃ by over half.", "We haven't compared a gradient at W with measurement, so the known error doesn't cover it.", "The gradients are those of the magnetic state, whose order, uneven filling of the orbitals or slight distortion can give a site a gradient or an asymmetry that the structure's symmetry forbids. Where it makes a site's atoms differ, the largest is given. An NQR line leaves out the hyperfine field of that order, which would split it.", "The remaining notes are on the crystal's structure and ground state.", "The magnetic orders were compared without spin–orbit coupling, which is strong on W, and can change which is lowest.", "r²SCAN+U+rVV10 can choose the wrong magnetic order, or give one to a crystal that really has none."], "caution": "The crystal's structure or ground state is in some doubt; see the notes after the results.", "structure": {"cell": {"a": 7.743, "c": 10.287}, "sites": [["Cs", "4d", 0, 0.5, 0.25], ["W", "2a", 0, 0, 0], ["I", "4e", 0, 0, 0.2725], ["Cl", "8h", 0.218, 0.218, 0]], "relaxed_in": "r²SCAN+U+rVV10 (U = 3 eV on W)", "starting_structure": "a calculated one from the Alexandria database"}, "values": {"sites": {"Cs": {"Vzz_1e21_V_per_m2": 4.19, "asymmetry": 0.0, "isotope": "133Cs", "quadrupole_coupling_size_MHz": 0.348, "highest_NQR_line_MHz": 0.075}, "W": {"Vzz_1e21_V_per_m2": -19.2, "asymmetry": 0.0}, "I": {"Vzz_1e21_V_per_m2": 43.3, "asymmetry": 0.0, "isotope": "127I", "quadrupole_coupling_size_MHz": 720, "highest_NQR_line_MHz": 216}, "Cl": {"Vzz_1e21_V_per_m2": 11.5, "asymmetry": 0.56, "Vzz_axis": "at right angles to c (towards a neighbouring W)", "isotope": "35Cl", "quadrupole_coupling_size_MHz": 22.7, "highest_NQR_line_MHz": 11.9}}}, "ground_state": {"method": "r²SCAN+U+rVV10", "program": "dft", "energy_above_hull_meV_per_atom": 11, "magnetic_order": "antiferromagnetic"}, "notes_on_the_results": {"notes": ["By Löwdin's projections, Cl's p orbital along the axis of Vzz holds 1.68 electrons, and the two across it 1.86 each on average. These counts move charge from anions to cations, so they compare only between sites with like neighbours, and to about 0.03 electron. In our tests an imbalance of under 0.2 electron followed the gradient poorly.", "The remaining notes are on the crystal's structure and ground state.", "The electrons with a U may settle in several states, and this is the lowest that a search found in this cell.", "The gap in r²SCAN+U+rVV10 may be too narrow, but a U on Mo or W can also open a gap in a crystal that is really a metal."]}, "run_times": {"this_property": ["r²SCAN+U+rVV10 single point with electric field gradients (18 atoms, 64 k-points, spin-polarised): 26 s on 16 vCPUs (Intel Xeon).", "r²SCAN+U+rVV10 single point (18 atoms, 64 k-points, spin-polarised): 32 s on 16 vCPUs (Intel Xeon).", "Together these used 15 vCPU-minutes."]}}